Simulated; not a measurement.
{"formula": "RbK2PtO4", "space_group": "I-4m2", "property": "magnetic ordering temperature, exchange couplings and magnons", "method": {"name": "r²SCAN fit to collinear orders' energies, with a classical Monte Carlo", "program": "The DFT code and UppASD 6.0.2", "known_error": "On insulators in our tests, it came within a quarter of the measured ordering temperature for 8 of 17, and was mostly too high."}, "notes": ["These values belong to the calculated collinear order, which may well not be the real one, and another order would have others.", "The couplings are from the energies of collinear orders, with the relaxed crystal held. 14 runs were made, in cells of up to 32 atoms. The k-meshes have 32 to 72 points.", "The Curie–Weiss temperature is much rougher than an ordering temperature, and can have the wrong sign where couplings compete.", "A coupling's neighbours are the number of such pairs that an atom of its first site has, on average.", "With the same couplings, quantum spins S would have mean-field and Curie–Weiss temperatures (S + 1)/S times as large as these classical ones.", "The values leave out spin–orbit coupling.", "The remaining notes are on the crystal's structure and ground state.", "With spin–orbit coupling a gap in r²SCAN is usually too narrow, so it needn't be nearer the real one than the gap without.", "The magnetic orders were compared without spin–orbit coupling, which is strong on Pt, and can change which is lowest.", "r²SCAN can choose the wrong magnetic order, or give one to a crystal that really has none."], "caution": "Some of these results are doubtful; see the notes after them.", "values": {"neel_temperature_K": 4.7, "mean_field_temperature_K": 12, "curie_weiss_temperature_K": -34, "model_keeps_the_order": null, "magnon_bandwidth_meV": null, "mean_spins_with_what_they_induce_μB": {"Pt": 3.0}, "chief_couplings": [{"pair": "Pt–Pt", "distance_Å": 5.78, "neighbours": 8, "spins": "opposed", "J_meV": -0.74}, {"pair": "Pt–Pt", "distance_Å": 6.39, "neighbours": 4, "spins": "parallel", "J_meV": -0.66}, {"pair": "Pt–Pt", "distance_Å": 7.22, "neighbours": 2, "spins": "parallel", "J_meV": -0.05}, {"pair": "Pt–Pt", "distance_Å": 9.04, "neighbours": 4, "spins": "parallel", "J_meV": -0.05}]}, "structure": {"cell": {"a": 6.392, "c": 7.218}, "sites": [["Rb", "2a", 0, 0, 0], ["K", "2b", 0, 0, 0.5], ["K", "2c", 0, 0.5, 0.25], ["Pt", "2d", 0, 0.5, 0.75], ["O", "8h", 0.2916, 0.7916, 0.25]], "relaxed_in": "r²SCAN", "starting_structure": "a calculated one from the Alexandria database"}, "ground_state": {"method": "r²SCAN", "program": "dft", "energy_above_hull_meV_per_atom": 3, "magnetic_order": "antiferromagnetic"}, "notes_on_the_results": {"notes": ["They are fitted to E = −Σ J e·e over pairs of unit vectors, so a positive J favours parallel spins. There are 4 couplings, out to 9.0 Å, which take in those of longer bonds. The fit misses the energies by 0.01 meV per spin, where those energies span 5.9 meV per spin.", "All of one atom's couplings add up to: Pt +2.98 meV. In such a sum each counts as positive where it favours this order. In the model, parallel spins lie 5.9 meV per spin above this order, with the structure held.", "Cooled in UppASD, the model ends in a spiral or canted state, 0.01 meV per spin below this order. That gain is 0.4% of the cooled state's energy. In that state the Pt–Pt pairs at 5.78 Å that are opposed in this order have a mean cosine of −0.88, and the Pt–Pt pairs at 6.39 Å that are parallel in this order have a mean cosine of +0.77. The gain is under twice what the fit misses its own energies by, so it doesn't show which state is really lower.", "In a classical Monte Carlo (UppASD) the cooled state orders at 4.7 K, against 12 K in mean field. That state isn't the collinear order that was calculated, but is nearly level with it and has no net moment either, so its temperatures are taken for the crystal's. Couplings that oppose this order cancel 50% of those that favour it. The Monte Carlo's figure is sensitive to errors in that share.", "The remaining notes are on the crystal's structure and ground state.", "Without a U, the gap in r²SCAN of a compound with moments on an open d shell can be several times too narrow."]}, "run_times": {"this_property": ["r²SCAN single point, 4 runs (16 atoms, spin-polarised): from 34 s to 67 s (both of those: 72 k-points) on 4 vCPUs (Intel Xeon), summing to 3.2 min.", "r²SCAN single point, 10 runs (spin-polarised): from 12 s to 42 s (both of those: 32 atoms, 32 k-points) on 16 vCPUs (Intel Xeon), summing to 4.3 min.", "UppASD, classical Heisenberg Monte Carlo temperature scan with the model's ground state and spin waves (2 spins and 18 couplings per cell, supercells of some thousands of spins): 23 s on 16 vCPUs (Intel Xeon).", "Together these used 87 vCPU-minutes."]}}